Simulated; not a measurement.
{"formula": "BaZrN2", "space_group": "P4/nmm", "property": "point defect", "of": {"defect": "Zr on Ba's site"}, "method": {"name": "r²SCAN supercell at one k-point, searched from several starting structures in PBEsol, relaxed in VASP, given its energies by single points in our DFT code, corrected for its size, and set against HSE06's band edges", "program": "VASP 6.6.1 for the supercells' structures, with our DFT code for their energies, our DFT code for the band edges and the permittivity, and pydefect 0.10.1 for the correction", "known_error": "This sort of defect wasn't checked systematically, but donors' levels deeper than 0.1 eV were 0.4 eV from measured ones on average, and anion vacancies' 0.6 eV; formation energies were 0.5 eV off for Schottky and Frenkel pairs, nearly all in halides, and a like calculation of neutral oxygen vacancies was 0.8 eV off. All those tests but the oxygen vacancies' had VASP's energies for the supercells, and not our DFT code's. The cells weren't relaxed again in our DFT code, which would usually change the energies only slightly."}, "notes": ["Charges from +2 to 0 were calculated, in a supercell of 64 atoms whose images lie 11.8 Å apart. There, at one mean-value k-point, away from Γ, VASP relaxed eight defect structures with PBEsol, and then, with r²SCAN, the best at each charge that the defect held. A relaxation stops, often at its first step in the second functional, once it is predicted to gain under 4 meV more in the first or 8 meV in the second, and that gain is counted. One that runs out of steps may have up to 50 meV left. The size correction (after Kumagai and Oba) uses a static permittivity of 22 to 34 by axis.", "The remaining notes are on the crystal's structure and ground state.", "The gap in r²SCAN is typically 20 to 30% too narrow, by our tests."], "caution": "Some of these results are doubtful; see the notes after them.", "structure": {"origin_choice": 2, "cell": {"a": 4.17, "c": 8.404}, "sites": [["Ba", "2c", 0.25, 0.25, 0.3481], ["Zr", "2c", 0.25, 0.25, 0.9124], ["N", "2a", 0.75, 0.25, 0], ["N", "2c", 0.25, 0.25, 0.6755]], "relaxed_in": "r²SCAN", "starting_structure": "a calculated one from the Materials Project"}, "values": {"host_band_gap_eV": 2.07, "stable_charges": [2, 1, 0], "further_charges_may_be_stable": true, "transition_levels": [{"charges": "+2/+1", "above_valence_band_eV": 2.05, "below_conduction_band_eV": 0.02, "kind": "shallow donor"}, {"charges": "+1/0", "above_valence_band_eV": 2.06, "below_conduction_band_eV": 0.0, "kind": "shallow donor"}], "formation_energy_with_fermi_level_at_valence_band_top_eV": {"+2": -1.39, "+1": 0.66, "0": 2.72}, "formation_energy_with_fermi_level_in_mid_gap_eV": 0.68, "growth_for_these_energies": {"favours_the_defect": "most", "chemical_potentials_from_elements_at_0_K_eV": {"Zr": -1.67, "Ba": 0.0}, "in_equilibrium_with": ["solid ZrN from our own calculations"]}, "opposite_growth": {"chemical_potentials_from_elements_at_0_K_eV": {"Zr": -3.69, "Ba": -0.39}, "in_equilibrium_with": ["N₂ gas at 1000 K and 1 bar", "solid Ba₁₂N₇ from our own calculations"], "adds_to_formation_energy_eV": 1.63}}, "ground_state": {"method": "r²SCAN", "program": "our DFT code", "energy_above_hull_meV_per_atom": 0, "magnetic_order": "none"}, "notes_on_the_results": {"notes": ["Aligned by the mean electrostatic potential, HSE06's valence-band top lies 0.48 eV below r²SCAN's, and its conduction-band bottom 0.15 eV above r²SCAN's, whose gap is 1.43 eV with the supercell's settings. Unless it is said below, a deep level stays put while those edges move, so its depth changes by that edge's shift.", "The formation energies and levels are from single points in our DFT code with r²SCAN, at the same k-point, on the structures that VASP relaxed: the perfect cell's and the defect's at a charge of +2. The elements' energies are our DFT code's too, as the chemical potentials are. The structures, the spins, the orbitals that decide which states count and the band masses are VASP's. So are r²SCAN's own gap and band edges above.", "The level (+2/+1) is shallow: no deeper state of its electron was found by a search that began in PBEsol, and a hydrogen-like model with a calculated band mass of 0.33 free-electron masses binds it by roughly 0.021 eV. The level (+1/0) is shallow: no deeper state of its electron was found by a search that began in PBEsol, and a hydrogen-like model with a calculated band mass of 0.33 free-electron masses binds it by under 0.01 eV.", "At a charge of +2, it has 4 N at 2.09 to 2.27 Å, where Ba had 5 N at 2.75 to 2.96 Å (of which 1 N is now 3.58 Å away), and lies 0.5 Å off the site, and 2 N atoms have moved 0.8 Å towards the defect's site.", "Where Zr has a partly filled d or f shell, its levels are less sure, since r²SCAN misplaces such a shell. No run was made at a negative charge, since the search stops where PBEsol shows no level of the defect's own for more electrons, so such a state isn't ruled out.", "N₂ is taken as no richer than at 1000 K and 1 bar, and all else is at 0 K. With the Fermi level less than 0.70 eV above the valence-band top its energy is below zero, so it would form until it had pushed the Fermi level back.", "Places off the site weren't searched at a charge of +2, and so small an ion may lie lower at one. Only the nearest neighbours are listed, so longer bonds may be left out.", "The remaining notes are on the crystal's structure and ground state.", "Learned potentials relaxed some other structures of this formula and put them higher, and DFT didn't calculate them, so one may still be lower."]}, "run_times": {"this_property": ["Our DFT code, r²SCAN single point, 3 runs: from 3 s (8 atoms, 64 k-points) to 47 s (64 atoms, 1 k-point, charged cell) on 4 vCPUs (Intel Xeon), summing to 82 s.", "Our DFT code, HSE06 single point with band energies (8 atoms, 128 k-points, bands at 1 k-point): 24 s on 16 vCPUs (AMD EPYC).", "Our DFT code, r²SCAN single point with band energies (8 atoms, 128 k-points, bands at 4 k-points): 4 s on 4 vCPUs (Intel Xeon 6975P-C).", "Our DFT code, r²SCAN DFPT Γ-point phonons, permittivity and Born charges with their ground state (8 atoms, 144 k-points, further k-points of its own for the field's response): 68 s on 4 vCPUs (Intel Xeon 6975P-C).", "pydefect, finite-size charge corrections, 4 runs: 2 s each on 4 vCPUs, summing to 8 s.", "Its runs, timed or not, include those on the perfect crystal, and any on an element, but not those behind its hull of competing phases."]}}